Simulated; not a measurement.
{"formula": "AgTaBr6", "space_group": "C2/m", "property": "effective masses", "method": {"name": "r²SCAN+rVV10 without spin–orbit coupling or phonons, as the bare bands' conductivity masses, averaged over each edge's carriers at 300 K", "program": "The DFT code and BoltzTraP2 26.3.1"}, "notes": ["A carrier's mass is the harmonic mean over directions.", "The distance to the next band is the least at one k-point, among the states within 0.1 eV of the edge.", "Spin–orbit coupling on its heavy atoms can change the masses markedly.", "Coordinates of k are in the reciprocal axes of the conventional cell.", "The remaining notes are on the crystal's structure and ground state.", "r²SCAN+rVV10 puts Cu's and Ag's filled d levels too high, so such a compound's gap is typically 1 to 2 eV too narrow, and can close."], "caution": "Some of these results are doubtful; see the notes after them.", "values": {"electron_mass_mₑ": 1.2, "electron_masses_by_direction_mₑ": {"at 4° from [101]": 0.62, "at 6° from [10−1]": 1.4, "along b": 3.7}, "electron_mass_within_layers_mₑ": 0.86, "electron_density_of_states_mass_mₑ": 1.4, "effective_density_of_conduction_states_at_300_K_per_cm3": 4.2e+19, "conduction_bottom_at": "zone-boundary point k = (0, 1, 0)", "distance_to_the_next_conduction_band_eV": 0.3, "hole_mass_mₑ": 1.1, "hole_masses_by_direction_mₑ": {"along [101]": 0.5, "along b": 1.7, "at 2° from [10−1]": 12}, "hole_mass_within_layers_mₑ": 0.96, "hole_density_of_states_mass_mₑ": 2.0, "effective_density_of_valence_states_at_300_K_per_cm3": 7e+19, "valence_top_at": "zone-boundary point k = (0, 1, 0)", "distance_to_the_next_valence_band_eV": 0.81}, "structure": {"cell": {"a": 6.755, "b": 11.244, "c": 6.56, "beta": 108.81}, "sites": [["Ag", "2a", 0, 0, 0], ["Ta", "2d", 0, 0.5, 0.5], ["Br", "4i", 0.2575, 0, 0.7181], ["Br", "8j", 0.2153, 0.3375, 0.7381]], "relaxed_in": "r²SCAN+rVV10", "starting_structure": "a calculated one from the Alexandria database"}, "ground_state": {"method": "r²SCAN+rVV10", "program": "dft", "energy_above_hull_meV_per_atom": 45, "magnetic_order": "none"}, "notes_on_the_results": {"notes": ["The gap of these bands, 1.02 eV, is well under HSE06's with spin–orbit coupling, 1.76, so their edges may be other states than the real ones, or have other shapes."], "on_the_method": {"known_error": "These bands' gap is far from HSE06's, which our tests don't cover, and a light band's mass can then be off by a factor of two or more."}}, "run_times": {"this_property": ["r²SCAN+rVV10 single point with band energies, 5 runs (8 atoms, 36 k-points): from 4 s (bands at 262 k-points) to 13 s (bands at 320 k-points) on 16 vCPUs, summing to 38 s.", "BoltzTraP2, band interpolation and Boltzmann transport (8 atoms, 3 bands, 595 irreducible k-points): 5 s on 4 vCPUs (Intel Xeon).", "Together these used 10 vCPU-minutes."]}}